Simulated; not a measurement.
{"material": "amorphous Fe₇₆Ta₁₃W₁₁", "nominal_atomic_percent": {"Fe": 76.0, "Ta": 13.0, "W": 11.0}, "how_its_cells_were_made": "The learned potential PET-OMat-S 1.0 cooled 4 melts of about 100 atoms (starting temperature 1800 to 2100 K) at 14 to 47 K/ps, with its pressure corrected to DFT's, to 45% of their starting temperature, and then to 300 K in a few ps. VASP, in r²SCAN at one k-point, with collinear spin from a ferromagnetic start, then relaxed each glass's atoms and volume at 0 K. So fast a quench leaves more disorder than a real glass has, and the composition may really crystallise or unmix.", "cell": "Number 4 of 4. One cell's values scatter about the glass's.", "atoms_in_the_cell": {"Fe": 78, "Ta": 14, "W": 11}, "structure": {"method": "A learned potential's quench, relaxed in r²SCAN by VASP.", "cubic_cell_side_angstrom": 11.055, "positions_angstrom": {"Fe": [[5.2, 8.18, 0.77], [0.27, 4.1, 4.67], [10.28, 9.24, 5.42], [5.46, 10.29, 5.45], [3.35, 10.9, 3.78], [3.87, 10.66, 1.34], [6.79, 6.13, 0.4], [7.95, 9.99, 6.57], [8.05, 0.22, 0.21], [1.58, 3.43, 2.5], [10.82, 2.16, 6.0], [8.18, 4.09, 8.56], [5.41, 3.99, 1.46], [4.4, 6.02, 11.04], [7.66, 4.9, 2.4], [5.68, 7.39, 9.41], [1.35, 6.08, 3.7], [5.65, 0.36, 3.26], [3.45, 7.85, 8.33], [5.69, 8.79, 7.43], [10.55, 0.57, 9.71], [1.12, 9.24, 9.36], [10.34, 0.4, 1.02], [3.34, 9.14, 10.49], [10.26, 10.65, 7.46], [10.06, 5.7, 8.22], [7.76, 8.65, 8.51], [3.86, 6.65, 4.25], [1.72, 0.2, 10.75], [0.83, 4.92, 9.74], [2.18, 7.06, 10.54], [9.36, 0.45, 5.04], [5.23, 4.49, 4.09], [3.1, 0.04, 6.09], [0.78, 0.05, 5.17], [5.31, 6.3, 2.41], [6.45, 2.67, 3.33], [9.36, 4.44, 6.37], [1.59, 0.58, 2.18], [3.85, 8.58, 5.85], [8.83, 2.15, 10.06], [2.61, 4.4, 0.16], [2.45, 6.61, 6.17], [2.07, 2.36, 6.58], [3.94, 2.35, 2.84], [8.08, 10.9, 8.95], [7.18, 5.57, 4.83], [2.16, 2.74, 9.24], [7.05, 1.09, 5.16], [3.05, 2.1, 0.7], [10.81, 7.08, 10.13], [8.7, 7.47, 5.46], [9.42, 5.61, 4.04], [2.99, 7.45, 1.83], [1.12, 6.95, 8.2], [3.99, 3.93, 7.12], [7.05, 3.91, 10.65], [8.15, 0.67, 2.74], [3.98, 0.71, 10.0], [10.27, 4.3, 2.34], [6.26, 7.81, 5.23], [4.92, 6.16, 6.58], [5.94, 5.1, 8.74], [7.51, 8.5, 11.05], [9.33, 6.96, 0.93], [10.57, 10.33, 3.2], [0.0, 6.77, 5.8], [2.01, 1.83, 4.31], [9.55, 4.68, 10.74], [9.04, 9.43, 1.65], [8.35, 6.58, 9.69], [3.33, 4.99, 2.33], [6.02, 0.39, 7.45], [3.67, 10.17, 8.18], [6.58, 9.98, 1.6], [4.09, 1.7, 7.84], [10.0, 8.17, 7.78], [6.53, 1.84, 9.23]], "Ta": [[2.89, 4.22, 4.8], [4.88, 8.88, 3.28], [8.53, 2.71, 1.43], [1.43, 9.06, 6.8], [0.37, 2.71, 0.33], [0.74, 5.81, 1.2], [5.85, 1.44, 0.86], [1.84, 8.75, 3.96], [4.6, 3.34, 9.95], [8.52, 1.74, 7.2], [0.81, 9.01, 1.09], [6.47, 3.61, 6.47], [10.29, 7.77, 3.27], [7.47, 7.45, 2.71]], "W": [[5.83, 10.13, 10.02], [1.49, 0.57, 8.07], [10.62, 3.02, 8.52], [8.66, 3.04, 4.4], [9.75, 9.3, 10.25], [7.77, 9.69, 4.07], [10.66, 1.85, 3.22], [4.62, 1.9, 5.29], [7.47, 6.36, 7.27], [1.11, 4.56, 7.09], [3.19, 5.47, 8.75]]}}, "density": {"method": "The volume that VASP's r²SCAN gave after the learned potential's quench.", "known_error": "Against 31 measured amorphous metals it was 3% high on average, and its root-mean-square error in a change was 9%.", "g_per_cm3": 11.0}}